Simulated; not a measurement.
{"formula": "Tl2TeS3", "space_group": "Pnma", "property": "phonon spectrum", "method": {"name": "harmonic phonons by finite displacements in r²SCAN+rVV10", "program": "The DFT code for the forces and phonopy 4.13 for the interpolation, with our own scripts for the force constants and sums", "known_error": "In our tests of r²SCAN on insulators without moments, the highest optical frequency at Γ, without any longitudinal shift, was typically 1.3% from the measured one (91 crystals) and the entropy at 298 K 1.2% (62), with nine in ten within about 6 and 4%, but one soft polar mode was 30% too low."}, "notes": ["The force constants are from frozen waves at 8 distinct wavevectors, on a superlattice that is at least 11 Å across.", "The LO–TO splitting is from Born charges and ε∞ found by perturbation theory with r²SCAN.", "The sums over the modes are given whether or not the crystal survives to each temperature, and leave out anharmonicity and thermal expansion.", "An instability between the calculated wavevectors could be missed, as could a weak one to a uniform strain.", "The Debye temperature is that of a Debye spectrum with the same mean frequency, and can lie far from the usual one, which rests on the sound waves.", "The dispersion's lines are in the reciprocal axes of the conventional cell, and run from Γ up to the wave that doubles the primitive cell. A point with * is interpolated, which is least sure for the lowest branches, and can make a real mode imaginary. At ζ = 0 the longitudinal modes have their shift for that direction.", "Wavevectors q are in the reciprocal axes of the conventional cell.", "The vibrations are calculated without spin–orbit coupling, which can shift them with such heavy atoms.", "The remaining notes are on the crystal's structure and ground state.", "The gap in r²SCAN+rVV10 is typically 20 to 30% too narrow, by our tests.", "With spin–orbit coupling a gap in r²SCAN+rVV10 is usually too narrow, so it needn't be nearer the real one than the gap without."], "structure": {"cell": {"a": 8.087, "b": 13.494, "c": 5.981}, "sites": [["Tl", "8d", 0.1772, 0.079, 0.1879], ["Te", "4c", 0.3887, 0.25, 0.7431], ["S", "4c", 0.4242, 0.25, 0.3477], ["S", "8d", 0.0567, 0.1096, 0.6685]], "relaxed_in": "r²SCAN+rVV10", "starting_structure": "a measured one from the Crystallography Open Database"}, "values": {"has_imaginary_modes": false, "highest_frequency_cm-1": 349, "optical_frequencies_at_gamma_cm-1": [17, 29, 30, 32, 32, 34, 35, 36, 36, 37, 38, 38, 38, 40, 43, 46, 47, 50, 51, 52, 54, 54, 55, 64, 65, 65, 67, 69, 69, 73, 74, 94, 97, 104, 109, 110, 113, 117, 119, 120, 125, 126, 127, 135, 143, 149, 151, 160, 162, 178, 178, 180, 186, 187, 188, 191, 194, 288, 298, 300, 304, 305, 306, 316, 332, 340, 340, 341, 345], "frequencies_at_zone_boundary_cm-1": {"q = (0, 1/2, 0)": [10, 10, 21, 21, 29, 29, 33, 33, 34, 34, 37, 37, 38, 38, 39, 39, 40, 40, 44, 44, 49, 49, 52, 52, 54, 54, 63, 63, 67, 67, 75, 75, 79, 79, 93, 93, 107, 107, 113, 113, 118, 118, 123, 123, 130, 130, 143, 143, 150, 150, 162, 162, 177, 177, 182, 182, 192, 192, 195, 195, 290, 290, 302, 302, 313, 313, 332, 332, 340, 340, 343, 343], "q = (1/2, 0, 0)": [21, 21, 24, 24, 30, 30, 32, 32, 32, 32, 34, 34, 39, 39, 40, 40, 43, 43, 47, 47, 47, 47, 53, 53, 64, 64, 66, 66, 67, 67, 70, 70, 72, 72, 83, 83, 108, 108, 117, 117, 121, 121, 121, 121, 123, 123, 132, 132, 160, 160, 169, 169, 178, 178, 186, 186, 189, 189, 197, 197, 296, 296, 308, 308, 311, 311, 314, 314, 342, 342, 344, 344], "q = (1/2, 1/2, 0)": [22, 22, 22, 22, 27, 27, 27, 27, 36, 36, 36, 36, 40, 40, 40, 40, 45, 45, 45, 45, 50, 50, 50, 50, 64, 64, 64, 64, 69, 69, 69, 69, 77, 77, 77, 77, 113, 113, 113, 113, 121, 121, 121, 121, 126, 126, 126, 126, 164, 164, 164, 164, 185, 185, 185, 185, 191, 191, 191, 191, 302, 302, 302, 302, 312, 312, 312, 312, 343, 343, 343, 343], "q = (0, 0, 1/2)": [27, 27, 29, 29, 35, 35, 36, 36, 38, 38, 40, 40, 40, 40, 42, 42, 42, 42, 48, 48, 51, 51, 51, 51, 60, 60, 69, 69, 76, 76, 77, 77, 84, 84, 95, 95, 105, 105, 118, 118, 120, 120, 129, 129, 134, 134, 137, 137, 155, 155, 163, 163, 170, 170, 185, 185, 188, 188, 192, 192, 283, 283, 295, 295, 303, 303, 313, 313, 344, 344, 348, 348], "q = (0, 1/2, 1/2)": [30, 30, 31, 31, 34, 34, 36, 36, 38, 38, 38, 38, 41, 41, 42, 42, 42, 42, 48, 48, 49, 49, 52, 52, 60, 60, 70, 70, 76, 76, 78, 78, 84, 84, 95, 95, 103, 103, 116, 116, 124, 124, 127, 127, 136, 136, 137, 137, 155, 155, 164, 164, 170, 170, 184, 184, 190, 190, 192, 192, 285, 285, 295, 295, 295, 295, 318, 318, 345, 345, 347, 347], "q = (1/2, 0, 1/2)": [31, 31, 33, 33, 35, 35, 37, 37, 39, 39, 39, 39, 42, 42, 43, 43, 43, 43, 46, 46, 48, 48, 50, 50, 62, 62, 70, 70, 71, 71, 82, 82, 82, 82, 88, 88, 119, 119, 120, 120, 125, 125, 126, 126, 127, 127, 130, 130, 162, 162, 163, 163, 177, 177, 183, 183, 188, 188, 192, 192, 287, 287, 299, 299, 300, 300, 306, 306, 345, 345, 346, 346], "q = (1/2, 1/2, 1/2)": [33, 33, 33, 33, 35, 35, 35, 35, 39, 39, 39, 39, 41, 41, 41, 41, 46, 46, 46, 46, 48, 48, 48, 48, 71, 71, 71, 71, 73, 73, 73, 73, 86, 86, 86, 86, 116, 116, 116, 116, 125, 125, 125, 125, 132, 132, 132, 132, 162, 162, 162, 162, 180, 180, 180, 180, 190, 190, 190, 190, 291, 291, 291, 291, 305, 305, 305, 305, 346, 346, 346, 346]}, "dispersion_cm-1": {"(ζ, 0, 0)": {"ζ = 0": [0, 0, 0, 17, 29, 30, 32, 32, 34, 35, 35, 36, 37, 38, 38, 38, 40, 43, 46, 47, 50, 51, 52, 54, 55, 61, 64, 65, 65, 67, 69, 69, 73, 74, 94, 97, 104, 109, 110, 113, 118, 119, 120, 125, 126, 127, 135, 143, 151, 160, 162, 178, 178, 178, 180, 186, 188, 191, 194, 200, 288, 298, 300, 304, 306, 314, 316, 332, 339, 341, 344, 345], "ζ = 1/4*": [11, 19, 20, 23, 27, 29, 30, 32, 33, 33, 34, 37, 38, 38, 39, 40, 42, 44, 44, 47, 48, 49, 52, 54, 57, 64, 64, 65, 66, 69, 71, 71, 71, 73, 87, 93, 104, 110, 112, 113, 119, 121, 122, 124, 125, 126, 130, 140, 156, 160, 165, 173, 176, 183, 183, 185, 189, 191, 194, 199, 289, 302, 303, 303, 306, 313, 314, 326, 341, 342, 343, 345], "ζ = 1/2": [21, 21, 24, 24, 30, 30, 32, 32, 32, 32, 34, 34, 39, 39, 40, 40, 43, 43, 47, 47, 47, 47, 53, 53, 64, 64, 66, 66, 67, 67, 70, 70, 72, 72, 83, 83, 108, 108, 117, 117, 121, 121, 121, 121, 123, 123, 132, 132, 160, 160, 169, 169, 178, 178, 186, 186, 189, 189, 197, 197, 296, 296, 308, 308, 311, 311, 314, 314, 342, 342, 344, 344]}, "(0, ζ, 0)": {"ζ = 0": [0, 0, 0, 17, 29, 30, 32, 32, 34, 35, 36, 36, 37, 38, 38, 39, 40, 43, 46, 47, 50, 51, 52, 54, 54, 55, 65, 65, 67, 69, 69, 73, 74, 82, 94, 97, 104, 109, 110, 113, 117, 119, 120, 125, 127, 134, 143, 143, 149, 151, 160, 162, 178, 178, 180, 187, 188, 191, 194, 197, 288, 298, 300, 304, 305, 316, 332, 333, 339, 340, 341, 345], "ζ = 1/4*": [4, 11, 15, 16, 29, 30, 33, 33, 33, 34, 36, 37, 38, 38, 38, 39, 41, 42, 45, 47, 50, 51, 52, 53, 53, 54, 63, 64, 65, 68, 74, 75, 75, 82, 93, 96, 105, 109, 112, 114, 116, 117, 119, 128, 129, 131, 143, 143, 149, 151, 161, 162, 177, 179, 179, 185, 190, 192, 194, 196, 288, 294, 300, 304, 308, 315, 332, 333, 340, 340, 342, 345], "ζ = 1/2": [10, 10, 21, 21, 29, 29, 33, 33, 34, 34, 37, 37, 38, 38, 39, 39, 40, 40, 44, 44, 49, 49, 52, 52, 54, 54, 63, 63, 67, 67, 75, 75, 79, 79, 93, 93, 107, 107, 113, 113, 118, 118, 123, 123, 130, 130, 143, 143, 150, 150, 162, 162, 177, 177, 182, 182, 192, 192, 195, 195, 290, 290, 302, 302, 313, 313, 332, 332, 340, 340, 343, 343]}, "(0, 0, ζ)": {"ζ = 0": [0, 0, 0, 17, 29, 30, 32, 32, 34, 35, 35, 36, 37, 38, 38, 38, 40, 43, 46, 47, 50, 51, 52, 54, 54, 55, 64, 65, 67, 69, 69, 73, 74, 76, 94, 98, 104, 109, 110, 113, 117, 119, 120, 125, 126, 135, 137, 143, 149, 151, 162, 170, 178, 178, 180, 186, 187, 191, 194, 197, 288, 298, 300, 305, 306, 316, 325, 332, 339, 340, 341, 345], "ζ = 1/4*": [16, 17, 28, 31, 32, 34, 35, 36, 36, 37, 37, 37, 38, 38, 40, 41, 43, 43, 46, 48, 48, 49, 49, 52, 53, 60, 67, 68, 71, 74, 75, 76, 77, 80, 95, 96, 104, 107, 115, 116, 118, 121, 121, 127, 133, 133, 138, 139, 151, 153, 162, 168, 173, 173, 182, 186, 187, 193, 194, 194, 284, 292, 297, 297, 302, 316, 318, 320, 341, 343, 344, 348], "ζ = 1/2": [27, 27, 29, 29, 35, 35, 36, 36, 38, 38, 40, 40, 40, 40, 42, 42, 42, 42, 48, 48, 51, 51, 51, 51, 60, 60, 69, 69, 76, 76, 77, 77, 84, 84, 95, 95, 105, 105, 118, 118, 120, 120, 129, 129, 134, 134, 137, 137, 155, 155, 163, 163, 170, 170, 185, 185, 188, 188, 192, 192, 283, 283, 295, 295, 303, 303, 313, 313, 344, 344, 348, 348]}}, "density_of_states": {"bin_width_cm-1": 20, "percent_of_modes": [1, 18, 16, 12, 4, 7, 10, 2, 6, 9, 0, 0, 0, 0, 5, 6, 1, 5]}, "mean_frequency_cm-1": 128, "mean_frequency_by_element_cm-1": {"Tl": 44, "Te": 124, "S": 185}, "debye_temperature_of_the_mean_frequency_K": 245, "widest_gap_cm-1": 82, "branch_groups": [{"branches": 48, "range_cm-1": [0, 143], "kinetic_energy_percent": {"Tl": 50, "S": 32, "Te": 18}}, {"branches": 12, "range_cm-1": [149, 200], "kinetic_energy_percent": {"S": 89}}, {"branches": 8, "range_cm-1": [282, 333], "kinetic_energy_percent": {"S": 79, "Te": 20}}, {"branches": 4, "range_cm-1": [339, 349], "kinetic_energy_percent": {"S": 88, "Te": 12}}], "zero_point_energy_meV_per_atom": 23.8, "vibrational_free_energy_meV_per_atom": {"50 K": 22, "100 K": 13, "200 K": -17, "298 K": -59, "600 K": -230, "1000 K": -517}, "vibrational_entropy_J_per_K_mol_atoms": {"50 K": 10.7, "100 K": 21.6, "200 K": 36.0, "298 K": 45.3, "600 K": 62.3, "1000 K": 74.9}, "isochoric_heat_capacity_J_per_K_mol_atoms": {"50 K": 12.7, "100 K": 18.5, "200 K": 22.6, "298 K": 23.8, "600 K": 24.6, "1000 K": 24.8}, "isochoric_specific_heat_at_298_K_J_per_g_K": 0.226, "mean_on_site_force_constant_N_per_m": {"Tl": 28, "Te": 184, "S": 80}, "rms_displacement_along_one_axis_at_298_K_Å": {"Tl": 0.163, "Te": 0.125, "S": 0.146}, "rms_displacement_along_one_axis_at_0_K_Å": {"Tl": 0.046, "Te": 0.042, "S": 0.062}, "rms_displacement_by_axis_at_298_K_Å": {"Tl": {"a": 0.165, "b": 0.158, "c": 0.164}, "Te": {"a": 0.12, "b": 0.12, "c": 0.134}, "S": {"a": 0.156, "b": 0.136, "c": 0.146}}}, "measured": ["Measured: highest zone-centre phonon 342 cm⁻¹ (far-infrared spectroscopy)."], "ground_state": {"method": "r²SCAN+rVV10", "program": "dft", "energy_above_hull_meV_per_atom": 0, "magnetic_order": "none"}, "notes_on_the_results": {"notes": ["The optical frequencies at Γ are without the shift of the longitudinal modes, which takes none above the highest.", "The zone's boundary is listed only where a wave doubles the cell. The softest mode there has 62% of its kinetic energy on Tl, 22% on Te and 17% on S, and moves the atoms mostly along c."]}, "run_times": {"this_property": ["r²SCAN+rVV10 single point, 88 runs: from 13 s (24 atoms, 48 k-points) to 57 s (48 atoms, 24 k-points) on 16 vCPUs (AMD EPYC), summing to 55 min.", "r²SCAN DFPT permittivity and Born charges with their ground state (24 atoms, 24 k-points, further k-points of its own for the field's response): 1.9 min on 16 vCPUs (AMD EPYC).", "phonopy, phonon spectrum and thermal properties from given force constants (24 atoms): 4 s on 4 vCPUs (AMD EPYC).", "phonopy, phonon density of states from given force constants (24 atoms): 2 s on 4 vCPUs (AMD EPYC).", "phonopy, phonon dispersion from given force constants (24 atoms): 2 s on 4 vCPUs (AMD EPYC).", "Together these used 15 vCPU-hours."]}}